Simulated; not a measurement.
{"fragment": "Hf(HF)N", "formula": "HfHNF", "face": "HfN(100)", "about": "Part of a network of reactions for the thermal atomic layer deposition of HfN on itself. The slab was cut from the crystal at rev-vdW-DF2's lattice (a = 4.529 Å), and is 6.9 Å thick, with its lowest 50% of atoms held and Hf and N outermost. In rev-vdW-DF2 it had the lowest surface energy of 6 endings with the film's own formula, of 6 low-index faces that aren't polar, each in its smallest cell. In rev-vdW-DF2's tests of this slab with Cl, CO and an adatom, a finer k-mesh than the energies' moved an energy of adsorption by up to 0.02 eV (1.1%), a wider cell (where the site was the same) by 0.01 eV (0.6%), and more held layers by 0.07 eV (3.0%), where the percentages are of those energies' mean size. Its low work function can bring the program's warning of density in the vacuum, but 7.5 Å more vacuum moved the energies of NH₃, NH₂ and Br by at most 0.001 eV (0.1% of their binding). Vibrations are taken on a rigid slab, so by the reduced mass the stretch of a bond to one of its N, other than H's, can be a quarter or more too low.", "method": "Plane-wave PAW DFT. rev-vdW-DF2 made the structures and vibrations, from starts that learned potentials proposed, and r²SCAN+rVV10, optB88-vdW and RPBE are single points on those structures. optB88-vdW is close kin to rev-vdW-DF2, so their agreement shows little, and RPBE has no dispersion, so it binds large fragments too weakly. A star marks what is adsorbed. Each fragment is alone in its cell on a clean face, where a film that grows is crowded and rough. Energies are electronic, with no zero-point energy unless they say so. The slab is Hf40N40, with its lowest 40 atoms held, in a cell of 1.03 nm² by 25 Å, with a dipole correction. Its k-mesh is 2×2 shifted for structures and 3×3 for energies, which are extrapolated from a Gaussian smearing of 0.2 eV. Each energy had a search for lower electronic states. rev-vdW-DF2's also tested for a magnet, and the other methods have spin only where it found one. Free molecules and solids were relaxed in rev-vdW-DF2 too, in cells and meshes of their own, and each method has one cutoff for them and the slab. Atoms count as bonded within 1.22 times the sum of their covalent radii plus 0.1 Å, and hollows of different stacking aren't told apart. Wavenumbers are with the slab held still, so by the reduced mass the stretch of a bond to one of its atoms is too low, by up to about half where that atom is much the lighter.", "search": "The learned potential PET-MAD relaxed 112 starts, which were made by docking it at random sites. It then tried 64 changes to the lowest. Another learned potential relaxed 144 more starts. DFT relaxed 4 of the proposed structures.", "known_errors": ["Against 9 binding energies of H, O and small molecules on Ru, Rh and Ir, derived from measurements, the mean absolute error was 0.33 eV (29% of the mean size) in rev-vdW-DF2, 0.49 (43%) in r²SCAN+rVV10, 0.33 (29%) in optB88-vdW and 0.29 (25%) in RPBE. In rev-vdW-DF2, all of them were too strong. RPBE's error is mostly that of NH₃ and two alkanes, which it binds too weakly or not at all. In rev-vdW-DF2, 7 differences between them of over 0.2 eV (0.61 on average) were 25% off, and 100% had the right sign. So rev-vdW-DF2 missed our pass mark (0.2 eV and 25%, with differences under 50% off and 85% right in sign). Trends between faces are barely tested. No measured case had a halogen, a precursor or a large ligand, or was on Mo or a compound.", "In all 26 whole reactions that were checked against tabulated enthalpies (of metal halides, carbonyls and RuO₄), all four methods put the way from the gaseous precursor to the film too far uphill, by a mean 1.6 to 1.9 eV a molecule (47% to 57% of the mean size). Their spread doesn't show this error, and how it's shared among the steps is unknown.", "A random 75 early fragments were searched again, about three times as hard and from another seed. In rev-vdW-DF2 that found a state over 0.1 eV lower (3% of a mean formation energy) in 6 of them, by at most 0.8 eV. The larger ones among them had had about 50 to 65 starts on PET-MAD, where later ones have 112."], "first_starts_that_became_something_else_on_PET-MAD": {"HfNF* + H*": 57, "HfHNF*": 28, "Hf(NH)F*": 26}, "outcome": "No minimum was found in which it stays whole. In rev-vdW-DF2 the lowest of its starts relaxed to HfHNF*.", "run_times": ["a search for a fragment's poses with the learned potential PET-MAD (84 atoms): 707 s on 16 vCPUs (AMD EPYC).", "relaxations with a learned potential, and not DFT (84 atoms): 37 s on one shared H100.", "rev-vdW-DF2 relaxation of a slab, 5 runs (80 to 84 atoms): 41 to 905 s each on 16 vCPUs (AMD EPYC, Intel Xeon).", "rev-vdW-DF2 single point on a slab, with a search for lower electronic states, 2 runs (80 atoms): 50 to 641 s each on 16 vCPUs (AMD EPYC, Intel Xeon).", "r²SCAN+rVV10 single point on a slab, with a search for lower electronic states (80 atoms): 185 s on 16 vCPUs (AMD EPYC).", "optB88-vdW single point on a slab, with a search for lower electronic states (80 atoms): 68 s on 16 vCPUs (AMD EPYC).", "RPBE single point on a slab, with a search for lower electronic states (80 atoms): 60 s on 16 vCPUs (AMD EPYC)."]}